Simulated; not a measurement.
{"formula": "AlThSbO6", "space_group": "P312", "property": "spin–orbit splittings at the band edges", "method": {"name": "r²SCAN with spin–orbit coupling", "program": "dft", "known_error": "In our tests on 11 semiconductors with no atom heavier than tellurium, r²SCAN's split-off energies were typically 5% under the measured ones (in Carrier and Wei, arXiv:cond-mat/0403409), while its gaps are usually too narrow, and its spin splittings have had only one test against measurement (Sakano et al., arXiv:1205.3005)."}, "notes": ["The bands, and so the gap, were made self-consistent with spin–orbit coupling, with no atom moved.", "Coordinates of k are in the reciprocal axes of the conventional cell.", "The remaining notes are on the crystal's structure and ground state.", "The gap in r²SCAN is typically 20 to 30% too narrow, by our tests."], "values": {"r²SCAN_gap_without_the_coupling_eV": 4.55, "r²SCAN_gap_with_the_coupling_eV": 4.52, "valence_top_at": "near k = (0.25, −0.01, 0.01)", "conduction_bottom_at": "Γ", "valence_spin_splitting_meV": 18, "conduction_spin_splitting_meV": 0, "conduction_spin_splitting_coefficient_α_eV_Å": 0.08}, "structure": {"cell": {"a": 5.091, "c": 5.036}, "sites": [["Al", "1a", 0, 0, 0], ["Th", "1d", "1/3", "2/3", 0.5], ["Sb", "1e", "2/3", "1/3", 0], ["O", "6l", 0.3241, 0.0276, 0.2145]], "relaxed_in": "r²SCAN", "starting_structure": "a calculated one, made by putting other elements into a structure from the Materials Project or the Crystallography Open Database and relaxing it with the learned potential PET-OMat"}, "ground_state": {"method": "r²SCAN", "program": "dft", "energy_above_hull_meV_per_atom": 22, "magnetic_order": "none"}, "notes_on_the_results": {"notes": ["Without the coupling, neither edge is a threefold level that lies clear of the other bands, so no split-off energy is given.", "Spins at the valence edge: the band's two branches lie 18 meV apart. The edge is a valley away from the k-points at which time reversal makes them meet, so it has no linear coefficient. Of such points the band comes nearest to the edge at Γ, 228 meV lower, near which its branches part by 2αk, with α of 0.08 eV Å along [0 0 1] and next to nothing across it.", "Spins at the conduction edge: the band's two branches lie within 1 meV of each other. Near Γ they part by 2αk, with a linear coefficient α of 0.08 eV Å along [0 0 1] and 0.06 across it. The spins point towards the point or away from it, in a radial pattern, one way where k lies along [0 0 1] and the other way where it lies across that. Their component along any one axis makes up at most 45% of their squared length, with each direction of k weighted by its splitting squared. Rashba's pattern makes up 0% of the spins' squared length, with the same weights."]}, "run_times": {"this_property": ["r²SCAN+SOC single point with band energies (9 atoms, 96 k-points, with a search for the band edges over many further k-points): 10 s on 16 vCPUs (AMD EPYC)."]}}